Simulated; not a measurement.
{"subject": "A step of wet etching: the Si–H bond of Si(OSiH₃)₂(SiH₃)–H, attacked in water by water, helped by H₃PO₄, with 3 further water molecules", "context": "The cluster is a free molecule that stands for one site of silicon's native oxide, with no lattice to hold it. The etchant is met in hot phosphoric acid. Clusters and etchants are crossed systematically, so this needn't be a workable etch, and one step's rate isn't a film's etch rate.", "cluster_smiles": "[SiH3]O[Si:1]([SiH3])(O[SiH3])[H:2]", "etchant_smiles": "[OH2:3].OP(O)(O)=O", "numbered_atoms": "1 is the centre, 2 leaves it, and 3 or an atom like it attacks. Protons on N, O, S and halogens are free to move, so the names are of the starting forms.", "total_charge": 0, "method": {"search": "A learned potential (OrbMol-v2), with a correction for the solvent that we fitted to DFT, searched at random for the complexes, intermediates and saddles, with protons passing directly or by way of the other molecules. It kept only paths on which the named etchant breaks the named bond, though a water may bind the centre too, and which leave the cluster's other bonds whole. So an attack by another of the molecules, on another bond or on a capping group may be faster. Most of that search ran on a quicker network that we taught to copy the potential, which then refined the lowest. All structures are closed shells, so no path by way of radicals, or of the solid's own electrons and holes, was searched.", "structures_and_vibrations": "B3LYP-D4 in PySCF, in a C-PCM continuum of water with SMD's radii (but at least 2 Å for metals), then converged the lowest candidates, followed each saddle downhill to both its ends by relaxations in short steps, and gave the vibrations, by differences of its forces. Its basis is def2-SVP on H to F, and def2-TZVP on heavier atoms without the main groups' f functions, with diffuse functions on N, chalcogens and halogens. Every structure, vibration and energy here is from DFT or beyond. ", "energies": "Final energies are single points by PySCF, in the def2-TZVPD basis with density fitting, in SMD's continuum of water at 25 °C, with SMD18's radii for Br and I and at least 2 Å for each metal. Elements past Kr have def2's scalar-relativistic core potentials, and there is no other relativity, no spin–orbit coupling and no counterpoise correction. The second continuum is C-PCM, with 1.2 times the van der Waals radii (1.32 Å for H, and at least 2.4 Å for metals) and no surface tensions. The values in a vacuum are on the same structures. There most ions with two or more negative charges don't bind their last electrons, which only the basis holds in. CCSD(T) is a composite estimate of its basis limit in a vacuum, with ωB97M-V's solvation energy added: Hartree–Fock in quadruple zeta, MP2's correlation extrapolated from triple and quadruple zeta (both by PySCF), and Psi4's DLPNO-CCSD(T) less its local MP2 in triple zeta, with its normal cut-offs, but for a tight one on pairs and looser ones on triples. The bases are jun-cc-pV(n+d)Z for H, B to F and Al to Cl, cc-pwCVnZ for the d block, and aug-cc-pwCVnZ less its highest diffuse shell for the heavier p block, with core potentials from Cu on. The d block's outer cores and the heavier p block's d shells are correlated, and other cores are frozen. On 14 small reactions of ours, the local approximation was 0.014 eV (0.6% of their mean size) from canonical CCSD(T) on average, and at most 0.04 eV (3%), and bound every complex a little too weakly.", "charges_and_bond_orders": "Charges, Wiberg's bond orders (both in intrinsic atomic orbitals) and frontier levels are ωB97M-V's in SMD. Atoms are numbered by their lines in that point's own structure, and angles are in degrees.", "free_energies": "A free energy adds to each method's energy the zero-point and thermal terms of a rigid rotor and harmonic oscillator, with Grimme's free-rotor entropy for soft modes, at 1 mol/L. Each state is the lowest arrangement that was found for it, with no symmetry number or entropy of conformers, so values are for one bond. Changes of conformer and of hydrogen bonds, the moves of protons away from an intermediate's centre or within the reactants' and products' complexes, and a metal's uptake of water are all taken to be fast.", "barriers_and_rates": "The barrier is the largest rise in free energy along the path, from the separate reactants, their complex, or any intermediate that is reached before that rise's top. B3LYP-D4, with estimated thermal terms, judges which minima off the path are so reached. But where such a minimum seemed deep enough to raise the barrier, and its way in lay within about 30 kJ/mol of that top, ωB97M-V at 25 °C settles it for all methods. Every method's barrier is along the path that is lowest by ωB97M-V, which needn't be its own lowest. Rates are Eyring's, with no tunnelling or recrossing. The continuum is that of pure water at 25 °C at every temperature, which is a rough stand-in for a hot or concentrated bath, and its own entropy is counted in the energy. Bringing molecules together costs a gas's entropy here, so a barrier from the separate reactants probably grows too fast with temperature, by roughly 15 kJ/mol in 100 K, and these rates give no reliable activation energy."}, "known_errors": "These calculations missed their check against measurements, in every method. On 31 measured rates of molecules in water, ωB97M-V's barriers are 13 kJ/mol (17%) off on average, which is over a hundredfold in rate. It orders 49 of 53 clearly different pairs of molecules' rates rightly, but its differences are about as far off as the measured ones are large. Against 19 etch rates of Si, Ge and their compounds, each taken as one site's barrier, it's 27 kJ/mol (30%) off, and orders only 16 of 21 clear pairs rightly, so it doesn't predict selectivities. Its 22 activation energies are 30 kJ/mol (51%) too low on average. No molecule tested an oxidation, fluoride's attack on Si, or any bond of Si or Ge but Si–O, and nothing tested HfO₂, ZrO₂, a low-k film or any III–V compound but AlN. For Si–Si and Si–H bonds, ωB97M-V's barriers are 4 kJ/mol (5%) off on average against five etch rates of silicon, in baths with no oxidant. Water's own path also runs in such a bath, so a barrier above water's doesn't mean that this etchant slows the step. In our own tests, three new searches in place of the one, with an earlier and less thorough way of following them up, moved 102 barriers by 4 kJ/mol (6%) on average, 13 of them by over 10, and by at most 26. Converging and vibrating the structures again in a triple-zeta basis on every atom moved 21 smaller cases' barriers by 1.2 kJ/mol (1.4%) on average, and by at most 4. The forces leave out the grid's response. Adding it, on a finer grid, moved 34 structures' free energies by 0.3 kJ/mol on average (0.4% of a typical barrier), and by at most 3.", "separate_reactants": {"about": "The zero of every level is the cluster alone at 1 mol/L, and the etchant together with its waters at 1 mol/L, each in the continuum.", "cluster": {"centre": "Si3", "centre's_charge": 1.24, "centre's_neighbours": [{"atoms": "Si3–H10", "group": "H, which leaves", "length_ang": 1.479, "bond_order": 0.88, "charge": -0.18}, {"atoms": "Si3–O2", "group": "O(Si)", "length_ang": 1.641, "bond_order": 0.73, "charge": -1.01, "hydrogen_bonds_accepted": 0, "angle_from_the_leaving_atom": 107}, {"atoms": "Si3–Si4", "group": "SiH₃", "length_ang": 2.351, "bond_order": 0.93, "charge": 0.31, "angle_from_the_leaving_atom": 114}, {"atoms": "Si3–O5", "group": "O(Si)", "length_ang": 1.641, "bond_order": 0.73, "charge": -1.01, "hydrogen_bonds_accepted": 0, "angle_from_the_leaving_atom": 107}], "highest_filled_eV": -9.711, "lowest_empty_eV": 0.897}, "etchant_with_its_waters": {"molecules": "H₃PO₄ + 4 H₂O", "highest_filled_eV": -11.133}}, "mechanism": "associative: the centre takes a new group, and the bond breaks afterwards", "lowest_path_found": [{"point": "the reactants' complex", "molecules": "Si₄H₁₀O₂ + H₃PO₄ + 4 H₂O", "free_energy_at_25_C_kJ_per_mol": {"ωB97M-V": 29.5, "PBE0-D3(BJ)": 26.1, "r²SCAN-D4": 25.5, "LC-ωPBE-D3(BJ)": 26.9, "ωB97M-V in C-PCM": 33.0}, "energy_without_thermal_terms_by_ωB97M-V_kJ_per_mol": -33.8, "centre": "Si3", "centre's_charge": 1.22, "centre's_neighbours": [{"atoms": "Si3–H7", "group": "H, which leaves", "length_ang": 1.486, "bond_order": 0.87, "charge": -0.19}, {"atoms": "Si3–O2", "group": "O(Si)", "length_ang": 1.666, "bond_order": 0.68, "charge": -0.99, "hydrogen_bonds_accepted": 1, "angle_from_the_leaving_atom": 107}, {"atoms": "Si3–Si4", "group": "SiH₃", "length_ang": 2.345, "bond_order": 0.94, "charge": 0.34, "angle_from_the_leaving_atom": 112}, {"atoms": "Si3–O5", "group": "O(Si)", "length_ang": 1.629, "bond_order": 0.76, "charge": -1.0, "hydrogen_bonds_accepted": 0, "angle_from_the_leaving_atom": 110}]}, {"point": "saddle 1", "what": "Between the two ends of its descents, Si3–O16 forms, H32 moves from O15 to O14 and H34 moves from O16 to O15.", "unstable_mode_per_cm": "618i", "that_mode_mostly_changes": ["O15–H32", "O14–H32"], "free_energy_at_25_C_kJ_per_mol": {"ωB97M-V": 91.7, "PBE0-D3(BJ)": 83.6, "r²SCAN-D4": 77.0, "LC-ωPBE-D3(BJ)": 86.0, "ωB97M-V in C-PCM": 99.9}, "energy_without_thermal_terms_by_ωB97M-V_kJ_per_mol": 29.8, "centre": "Si3", "centre's_charge": 1.21, "centre's_neighbours": [{"atoms": "Si3–H7", "group": "H, which leaves", "length_ang": 1.491, "bond_order": 0.84, "charge": -0.22}, {"atoms": "Si3–O2", "group": "O(Si)", "length_ang": 1.8, "bond_order": 0.49, "charge": -1.04, "hydrogen_bonds_accepted": 0, "angle_from_the_leaving_atom": 91}, {"atoms": "Si3–Si4", "group": "SiH₃", "length_ang": 2.351, "bond_order": 0.91, "charge": 0.3, "angle_from_the_leaving_atom": 125}, {"atoms": "Si3–O5", "group": "O(Si)", "length_ang": 1.721, "bond_order": 0.61, "charge": -0.97, "hydrogen_bonds_accepted": 1, "angle_from_the_leaving_atom": 118}, {"atoms": "Si3–O16", "group": "OH", "length_ang": 1.824, "bond_order": 0.51, "charge": -0.85, "hydrogen_bonds_accepted": 1, "angle_from_the_leaving_atom": 86}], "other_changing_bonds": [{"atoms": "O14–H32", "length_ang": 1.183, "bond_order": 0.44}, {"atoms": "O15–H32", "length_ang": 1.235, "bond_order": 0.4}, {"atoms": "O15–H34", "length_ang": 1.065, "bond_order": 0.59}, {"atoms": "O16–H34", "length_ang": 1.423, "bond_order": 0.25}], "other_imaginary_modes_counted_as_real_per_cm": ["14i"]}, {"point": "intermediate 1", "what": "an adduct", "molecules": "Si₄H₁₁O₃⁻ + H₄PO₄⁺ + 3 H₂O", "free_energy_at_25_C_kJ_per_mol": {"ωB97M-V": 72.5, "PBE0-D3(BJ)": 64.7, "r²SCAN-D4": 58.6, "LC-ωPBE-D3(BJ)": 67.0, "ωB97M-V in C-PCM": 73.0}, "energy_without_thermal_terms_by_ωB97M-V_kJ_per_mol": 14.6, "centre": "Si3", "centre's_charge": 1.2, "centre's_neighbours": [{"atoms": "Si3–H7", "group": "H, which leaves", "length_ang": 1.494, "bond_order": 0.83, "charge": -0.22}, {"atoms": "Si3–O2", "group": "O(Si)", "length_ang": 1.848, "bond_order": 0.46, "charge": -1.01, "hydrogen_bonds_accepted": 1, "angle_from_the_leaving_atom": 91}, {"atoms": "Si3–Si4", "group": "SiH₃", "length_ang": 2.351, "bond_order": 0.91, "charge": 0.3, "angle_from_the_leaving_atom": 119}, {"atoms": "Si3–O5", "group": "O(Si)", "length_ang": 1.799, "bond_order": 0.51, "charge": -1.01, "hydrogen_bonds_accepted": 1, "angle_from_the_leaving_atom": 92}, {"atoms": "Si3–O16", "group": "OH", "length_ang": 1.721, "bond_order": 0.64, "charge": -0.83, "hydrogen_bonds_accepted": 1, "angle_from_the_leaving_atom": 115}]}, {"point": "saddle 2", "what": "Between the two ends of its descents, Si3–H7 breaks and H34 moves from O15 to H7.", "unstable_mode_per_cm": "929i", "that_mode_mostly_changes": ["H7–H34", "O15–H34", "Si3–H7"], "free_energy_at_25_C_kJ_per_mol": {"ωB97M-V": 103.0, "PBE0-D3(BJ)": 91.6, "r²SCAN-D4": 79.2, "LC-ωPBE-D3(BJ)": 101.0, "ωB97M-V in C-PCM": 106.8}, "energy_without_thermal_terms_by_ωB97M-V_kJ_per_mol": 39.7, "centre": "Si3", "centre's_charge": 1.36, "centre's_neighbours": [{"atoms": "Si3–H7", "group": "H, which leaves", "length_ang": 1.76, "bond_order": 0.39, "charge": -0.3}, {"atoms": "Si3–O2", "group": "O(Si)", "length_ang": 1.686, "bond_order": 0.66, "charge": -0.99, "hydrogen_bonds_accepted": 1, "angle_from_the_leaving_atom": 88}, {"atoms": "Si3–Si4", "group": "SiH₃", "length_ang": 2.333, "bond_order": 0.9, "charge": 0.33, "angle_from_the_leaving_atom": 79}, {"atoms": "Si3–O5", "group": "O(Si)", "length_ang": 1.712, "bond_order": 0.58, "charge": -1.02, "hydrogen_bonds_accepted": 0, "angle_from_the_leaving_atom": 178}, {"atoms": "Si3–O16", "group": "OH", "length_ang": 1.702, "bond_order": 0.66, "charge": -0.85, "hydrogen_bonds_accepted": 1, "angle_from_the_leaving_atom": 86}], "other_changing_bonds": [{"atoms": "H7–H34", "length_ang": 1.065, "bond_order": 0.33}, {"atoms": "O15–H34", "length_ang": 1.166, "bond_order": 0.48}]}, {"point": "the products' complex", "molecules": "Si₄H₁₀O₃ + H₃PO₄ + H₂ + 3 H₂O", "free_energy_at_25_C_kJ_per_mol": {"ωB97M-V": -52.6, "PBE0-D3(BJ)": -47.9, "r²SCAN-D4": -58.8, "LC-ωPBE-D3(BJ)": -50.1, "ωB97M-V in C-PCM": -53.9}, "energy_without_thermal_terms_by_ωB97M-V_kJ_per_mol": -100.0, "centre": "Si3", "centre's_charge": 1.52, "centre's_neighbours": [{"atoms": "Si3–H7", "group": "H₂, which leaves", "length_ang": 6.652, "bond_order": 0, "charge": 0.01}, {"atoms": "Si3–O2", "group": "O(Si)", "length_ang": 1.648, "bond_order": 0.7, "charge": -1.01, "hydrogen_bonds_accepted": 1}, {"atoms": "Si3–Si4", "group": "SiH₃", "length_ang": 2.333, "bond_order": 0.91, "charge": 0.34}, {"atoms": "Si3–O5", "group": "O(Si)", "length_ang": 1.627, "bond_order": 0.75, "charge": -1.0, "hydrogen_bonds_accepted": 0}, {"atoms": "Si3–O16", "group": "OH", "length_ang": 1.648, "bond_order": 0.73, "charge": -0.88, "hydrogen_bonds_accepted": 1}], "imaginary_modes_counted_as_real_per_cm": ["36i"]}], "barrier": {"at_25_C_kJ_per_mol": {"ωB97M-V": 103.0, "PBE0-D3(BJ)": 91.6, "r²SCAN-D4": 79.2, "LC-ωPBE-D3(BJ)": 101.0, "ωB97M-V in C-PCM": 106.8}, "range_over_the_methods_kJ_per_mol": 27.6, "that_range_as_percent_of_ωB97M-V's_barrier": 27, "by_ωB97M-V_it_runs": "from the separate reactants to saddle 2", "its_parts_by_ωB97M-V_kJ_per_mol": {"energy_in_a_vacuum": -2.6, "the_continuum": 42.3, "zero_point_energy": -2.5, "thermal_enthalpy": -5.2, "minus_T_times_entropy": 71.0}, "the_same_rise_by_the_structures'_B3LYP-D4_kJ_per_mol": 110.4}, "rates": [{"celsius": 25, "barrier_by_ωB97M-V_kJ_per_mol": 103.0, "log10_of_the_rate_per_second_with_1_mol_per_L_of_etchant": {"ωB97M-V": -5.3, "PBE0-D3(BJ)": -3.2, "r²SCAN-D4": -1.1, "LC-ωPBE-D3(BJ)": -4.9, "ωB97M-V in C-PCM": -5.9}, "log10_of_the_dilute_rate_constant_from_the_separate_reactants_by_ωB97M-V_L_per_mol_s": -5.3}, {"celsius": 80, "barrier_by_ωB97M-V_kJ_per_mol": 116.0, "log10_of_the_rate_per_second_with_1_mol_per_L_of_etchant": {"ωB97M-V": -4.3, "PBE0-D3(BJ)": -2.6, "r²SCAN-D4": -0.8, "LC-ωPBE-D3(BJ)": -4.0, "ωB97M-V in C-PCM": -4.8}}, {"celsius": 160, "barrier_by_ωB97M-V_kJ_per_mol": 134.7, "log10_of_the_rate_per_second_with_1_mol_per_L_of_etchant": {"ωB97M-V": -3.3, "PBE0-D3(BJ)": -1.9, "r²SCAN-D4": -0.4, "LC-ωPBE-D3(BJ)": -3.0, "ωB97M-V in C-PCM": -3.7}}], "another_path": {"mechanism": "associative: the centre takes a new group, and the bond breaks afterwards", "points": ["the reactants' complex", "saddle 1", "intermediate 1", {"point": "saddle 3", "what": "Between the two ends of its descents, H30 moves from O8 to O16.", "unstable_mode_per_cm": "450i", "that_mode_mostly_changes": ["O8–H30", "O16–H30"], "free_energy_at_25_C_kJ_per_mol": {"ωB97M-V": 81.6, "PBE0-D3(BJ)": 75.2, "r²SCAN-D4": 67.6, "LC-ωPBE-D3(BJ)": 76.2, "ωB97M-V in C-PCM": 94.5}, "energy_without_thermal_terms_by_ωB97M-V_kJ_per_mol": 16.8, "centre": "Si3", "centre's_charge": 1.21, "centre's_neighbours": [{"atoms": "Si3–H7", "group": "H, which leaves", "length_ang": 1.493, "bond_order": 0.83, "charge": -0.21}, {"atoms": "Si3–O2", "group": "O(Si)", "length_ang": 1.818, "bond_order": 0.49, "charge": -1.01, "hydrogen_bonds_accepted": 1, "angle_from_the_leaving_atom": 92}, {"atoms": "Si3–Si4", "group": "SiH₃", "length_ang": 2.351, "bond_order": 0.92, "charge": 0.3, "angle_from_the_leaving_atom": 119}, {"atoms": "Si3–O5", "group": "O(Si)", "length_ang": 1.788, "bond_order": 0.51, "charge": -1.01, "hydrogen_bonds_accepted": 1, "angle_from_the_leaving_atom": 93}, {"atoms": "Si3–O16", "group": "OH₂", "length_ang": 1.744, "bond_order": 0.58, "charge": -0.74, "hydrogen_bonds_accepted": 0, "angle_from_the_leaving_atom": 116}], "other_changing_bonds": [{"atoms": "O8–H30", "length_ang": 1.218, "bond_order": 0.41}, {"atoms": "O16–H30", "length_ang": 1.194, "bond_order": 0.42}]}, {"point": "intermediate 2", "what": "an adduct", "molecules": "Si₄H₁₂O₃ + H₃PO₄ + 3 H₂O", "free_energy_at_25_C_kJ_per_mol": {"ωB97M-V": 54.2, "PBE0-D3(BJ)": 56.5, "r²SCAN-D4": 55.9, "LC-ωPBE-D3(BJ)": 53.9, "ωB97M-V in C-PCM": 58.0}, "energy_without_thermal_terms_by_ωB97M-V_kJ_per_mol": -16.2, "centre": "Si3", "centre's_charge": 1.19, "centre's_neighbours": [{"atoms": "Si3–H7", "group": "H, which leaves", "length_ang": 1.478, "bond_order": 0.86, "charge": -0.19}, {"atoms": "Si3–O2", "group": "O(Si)", "length_ang": 1.719, "bond_order": 0.58, "charge": -1.03, "hydrogen_bonds_accepted": 0, "angle_from_the_leaving_atom": 99}, {"atoms": "Si3–Si4", "group": "SiH₃", "length_ang": 2.343, "bond_order": 0.93, "charge": 0.34, "angle_from_the_leaving_atom": 126}, {"atoms": "Si3–O5", "group": "O(Si)", "length_ang": 1.696, "bond_order": 0.65, "charge": -0.98, "hydrogen_bonds_accepted": 1, "angle_from_the_leaving_atom": 115}, {"atoms": "Si3–O16", "group": "OH₂", "length_ang": 2.135, "bond_order": 0.29, "charge": -0.73, "hydrogen_bonds_accepted": 0, "angle_from_the_leaving_atom": 80}]}, {"point": "saddle 4", "what": "Between the two ends of its descents, Si3–H7 breaks, H30 moves from O12 to H7 and H36 moves from O16 to O13.", "unstable_mode_per_cm": "910i", "that_mode_mostly_changes": ["H7–H30", "O12–H30", "Si3–H7"], "free_energy_at_25_C_kJ_per_mol": {"ωB97M-V": 106.2, "PBE0-D3(BJ)": 93.2, "r²SCAN-D4": 80.0, "LC-ωPBE-D3(BJ)": 103.6, "ωB97M-V in C-PCM": 109.2}, "energy_without_thermal_terms_by_ωB97M-V_kJ_per_mol": 46.3, "centre": "Si3", "centre's_charge": 1.36, "centre's_neighbours": [{"atoms": "Si3–H7", "group": "H, which leaves", "length_ang": 1.801, "bond_order": 0.37, "charge": -0.31}, {"atoms": "Si3–O2", "group": "O(Si)", "length_ang": 1.669, "bond_order": 0.67, "charge": -1.0, "hydrogen_bonds_accepted": 1, "angle_from_the_leaving_atom": 88}, {"atoms": "Si3–Si4", "group": "SiH₃", "length_ang": 2.329, "bond_order": 0.91, "charge": 0.35, "angle_from_the_leaving_atom": 78}, {"atoms": "Si3–O5", "group": "O(Si)", "length_ang": 1.688, "bond_order": 0.63, "charge": -1.03, "hydrogen_bonds_accepted": 0, "angle_from_the_leaving_atom": 172}, {"atoms": "Si3–O16", "group": "OH₂", "length_ang": 1.742, "bond_order": 0.57, "charge": -0.71, "hydrogen_bonds_accepted": 0, "angle_from_the_leaving_atom": 82}], "other_changing_bonds": [{"atoms": "H7–H30", "length_ang": 1.072, "bond_order": 0.32}, {"atoms": "O12–H30", "length_ang": 1.152, "bond_order": 0.49}, {"atoms": "O13–H36", "length_ang": 1.534, "bond_order": 0.18}, {"atoms": "O16–H36", "length_ang": 1.026, "bond_order": 0.64}]}, "the products' complex"], "barrier_at_25_C_kJ_per_mol": {"ωB97M-V": 106.2, "PBE0-D3(BJ)": 93.2, "r²SCAN-D4": 80.0, "LC-ωPBE-D3(BJ)": 103.6, "ωB97M-V in C-PCM": 109.2}}, "net_reaction": {"about": "That bond's reaction with the neutral reagent, between separate molecules in the continuum with no explicit water, each at 1 mol/L but for water, which is pure. Against eight measured equilibria, ωB97M-V's net reactions are 28 kJ/mol (109%) too favourable for the four in which HF replaces a borate's OH, and 6 (47%) off on average for the rest.", "smiles": "O + [SiH3]O[SiH]([SiH3])O[SiH3] >> O[Si]([SiH3])(O[SiH3])O[SiH3] + [H][H]", "free_energy_at_25_C_kJ_per_mol": {"ωB97M-V": -91.7, "PBE0-D3(BJ)": -83.7, "r²SCAN-D4": -97.6, "LC-ωPBE-D3(BJ)": -86.9, "CCSD(T)": -90.1, "ωB97M-V in C-PCM": -98.9}, "energy_without_thermal_terms_by_ωB97M-V_kJ_per_mol": -81.0}, "other_saddles_or_held_points": {"about": "These are the structures' own B3LYP-D4 energies, with no thermal terms, above the reactants' complex. None is on the paths above.", "list": [{"between": ["the reactants' complex", "an adduct"], "is_a_saddle": true, "energy_kJ_per_mol": 72.2, "changing_bonds_ang": ["O–H 1.08", "O–H 1.11", "O–H 1.38", "O–H 1.33"]}, {"between": ["the reactants' complex", "the products' complex"], "is_a_saddle": true, "energy_kJ_per_mol": 101.0, "changing_bonds_ang": ["Si–H 1.75", "H–H 1.14", "O–H 1.45", "O–H 1.06", "O–H 1.12", "O–H 1.06", "O–H 1.44"]}]}, "starts_in_the_search": 9718, "series": ["Si–H, with SiH₃ or OSiH₃ on the centre, in which what changes is the number of OSiH₃ groups on the centre", "Si(OSiH₃)₂(SiH₃)–H with each etchant"], "structures_ang": {"the separate cluster": ["Si -0.130 -2.521 0.706", "O -0.187 -1.541 -0.617", "Si -0.222 -0.019 -1.230", "Si -2.047 1.151 -0.322", "O 1.175 0.759 -0.861", "Si 2.127 1.476 0.278", "H 1.213 -2.439 1.330", "H -1.158 -2.097 1.688", "H -0.397 -3.907 0.261", "H -0.267 -0.149 -2.703", "H -3.322 0.463 -0.657", "H -2.097 2.537 -0.858", "H -1.918 1.218 1.158", "H 3.106 2.340 -0.419", "H 1.288 2.294 1.187", "H 2.836 0.436 1.060"], "the reactants' complex": ["Si -0.253 -0.825 -3.303", "O 0.242 0.078 -1.990", "Si 1.657 0.780 -1.460", "Si 3.109 -0.797 -0.511", "O 1.237 1.874 -0.329", "Si 0.858 3.411 0.125", "H 2.259 1.475 -2.627", "O 0.188 -2.855 -0.376", "O -3.048 -1.274 0.719", "P -1.927 -0.210 0.950", "O -2.570 0.687 2.045", "O -1.847 0.697 -0.348", "O -0.587 -0.786 1.279", "O -2.442 -3.225 -0.829", "O 1.146 0.725 2.787", "O -1.032 2.193 3.408", "H -0.253 0.039 -4.507", "H -1.620 -1.299 -3.007", "H 0.671 -1.962 -3.505", "H 2.608 -1.292 0.793", "H 4.424 -0.134 -0.296", "H 3.307 -1.942 -1.437", "H 1.009 4.323 -1.035", "H -0.540 3.444 0.610", "H 1.774 3.825 1.212", "H 0.621 -3.546 0.147", "H 0.019 -2.119 0.257", "H -2.826 -2.043 0.072", "H -1.951 1.333 2.564", "H -1.084 0.486 -0.943", "H -1.450 -3.195 -0.755", "H -2.639 -3.016 -1.756", "H 0.602 0.121 2.226", "H 1.446 0.179 3.529", "H -0.959 3.090 3.047", "H -0.150 1.761 3.247"], "saddle 1": ["Si 3.018 -1.455 2.513", "O 2.138 -0.142 2.123", "Si 1.603 0.584 0.565", "Si 2.721 2.559 1.179", "O -0.032 0.435 1.081", "Si -0.554 -0.113 2.566", "H 2.207 -0.541 -0.206", "O -2.169 0.138 -3.921", "O -3.781 0.068 -1.951", "P -3.100 -0.114 -0.566", "O -4.301 0.286 0.389", "O -1.997 0.994 -0.483", "O -2.570 -1.473 -0.253", "O -0.377 -2.335 -1.293", "O 0.244 -0.461 -2.686", "O 1.068 1.226 -1.056", "H 2.603 -2.655 1.733", "H 4.471 -1.241 2.264", "H 2.837 -1.755 3.958", "H 2.477 3.743 0.302", "H 2.363 2.973 2.568", "H 4.197 2.333 1.181", "H -0.060 0.716 3.687", "H -0.244 -1.543 2.789", "H -2.032 0.031 2.506", "H -2.127 1.022 -4.319", "H -1.273 -0.023 -3.542", "H -3.139 0.107 -2.761", "H -4.124 0.135 1.334", "H -1.187 0.780 0.099", "H -1.233 -2.025 -0.839", "H -0.036 -1.442 -1.990", "H 0.967 -0.681 -3.296", "H 0.597 0.293 -2.023", "H 0.536 2.036 -1.056", "H 0.289 -2.459 -0.596"], "intermediate 1": ["Si -4.107 -1.358 0.555", "O -2.545 -0.867 0.573", "Si -1.435 -0.450 -0.845", "Si -0.273 -2.425 -0.320", "O -0.295 0.029 -2.151", "Si -0.663 0.658 -3.623", "H -2.587 -0.521 -1.794", "O 4.808 2.559 0.845", "O 2.880 1.881 2.368", "P 1.695 1.100 1.755", "O 2.161 -0.154 0.983", "O 0.953 2.056 0.785", "O 0.845 0.684 2.963", "O -1.309 -0.544 2.917", "O 2.277 0.050 -1.491", "O -1.184 1.084 -0.106", "H -4.530 -1.643 1.950", "H -5.004 -0.315 -0.012", "H -4.282 -2.595 -0.254", "H 0.024 -2.556 1.132", "H 0.998 -2.668 -1.058", "H -1.180 -3.564 -0.659", "H 0.603 1.049 -4.292", "H -1.536 1.857 -3.503", "H -1.366 -0.336 -4.476", "H 4.486 2.917 0.001", "H 5.352 1.792 0.600", "H 3.649 2.145 1.735", "H 2.247 -0.077 -0.074", "H -1.782 1.214 0.647", "H -1.773 -0.683 2.041", "H -1.160 -1.433 3.276", "H 1.320 0.027 -1.786", "H 2.696 -0.727 -1.892", "H -0.072 0.146 2.864", "H 0.090 1.668 0.347"], "saddle 2": ["Si 1.156 2.074 -0.444", "O 1.081 0.526 0.172", "Si 1.248 -0.905 -0.703", "Si 3.218 -2.143 -0.519", "O 1.532 -0.113 -2.194", "Si 1.110 -0.212 -3.769", "H 0.969 -1.774 0.802", "O -1.614 2.286 2.731", "O -2.209 1.755 0.331", "P -2.870 0.401 -0.042", "O -4.366 0.817 -0.367", "O -2.768 -0.656 1.004", "O -2.293 -0.026 -1.435", "O 0.600 0.722 2.888", "O -0.676 -1.508 2.283", "O -0.216 -1.596 -1.228", "H 0.171 2.312 -1.519", "H 0.853 2.967 0.699", "H 2.521 2.378 -0.933", "H 4.221 -1.983 -1.611", "H 2.860 -3.587 -0.438", "H 3.880 -1.785 0.767", "H -0.319 0.138 -3.975", "H 1.337 -1.581 -4.301", "H 1.949 0.743 -4.536", "H -2.008 1.948 1.330", "H -0.789 1.766 2.903", "H -2.269 1.953 3.365", "H -4.940 0.089 -0.662", "H -1.489 -1.178 1.776", "H -1.476 -0.622 -1.401", "H 1.372 0.805 3.469", "H -0.301 -0.708 2.748", "H 0.157 -1.680 1.486", "H -0.573 -2.283 -0.643", "H 0.938 0.660 1.963"], "the products' complex": ["Si 1.727 2.083 -0.185", "O 1.689 0.459 0.173", "Si 1.652 -0.985 -0.620", "Si 3.430 -2.300 0.121", "O 1.734 -0.691 -2.218", "Si 1.025 -0.590 -3.704", "H -3.331 3.132 -2.191", "O -0.991 1.932 2.854", "O -1.652 1.462 0.453", "P -2.633 0.286 0.159", "O -3.982 0.898 -0.399", "O -2.931 -0.575 1.331", "O -2.036 -0.469 -1.087", "O 0.889 -0.001 2.977", "O -0.767 -2.045 2.080", "O 0.189 -1.697 -0.362", "H 0.831 2.376 -1.325", "H 1.295 2.813 1.024", "H 3.115 2.466 -0.537", "H 4.716 -1.601 -0.132", "H 3.437 -3.604 -0.590", "H 3.292 -2.546 1.580", "H 0.545 0.795 -3.923", "H -0.115 -1.534 -3.782", "H 2.042 -0.938 -4.722", "H -1.435 1.661 1.448", "H -0.296 1.233 3.005", "H -1.701 1.736 3.485", "H -3.878 1.555 -1.115", "H -0.967 -2.923 2.438", "H -1.181 -0.959 -0.886", "H 0.339 -0.795 2.788", "H -1.634 -1.597 1.912", "H -3.636 2.702 -2.743", "H -0.096 -1.931 0.570", "H 1.316 0.188 2.121"], "saddle 3": ["Si -3.278 -2.074 0.879", "O -1.794 -1.394 0.713", "Si -1.013 -0.743 -0.794", "Si 0.623 -2.418 -0.585", "O -0.197 0.068 -2.163", "Si -0.737 0.382 -3.680", "H -2.242 -1.014 -1.599", "O -0.001 2.921 -0.602", "O 2.901 1.741 3.254", "P 1.835 1.695 2.074", "O 2.270 0.508 1.158", "O 1.723 2.997 1.355", "O 0.528 1.311 2.817", "O -0.346 -1.048 2.954", "O 2.252 0.831 -1.370", "O -0.966 0.801 0.014", "H -4.358 -1.123 0.501", "H -3.418 -3.286 0.028", "H -3.456 -2.466 2.299", "H 1.160 -2.525 0.800", "H 1.786 -2.305 -1.509", "H -0.034 -3.727 -0.879", "H 0.315 1.144 -4.397", "H -1.987 1.188 -3.655", "H -1.014 -0.873 -4.428", "H 0.700 3.047 0.115", "H 0.482 2.850 -1.442", "H 3.795 2.015 2.982", "H 2.251 0.657 0.135", "H -0.488 1.835 -0.343", "H -0.884 -1.222 2.134", "H 0.367 -1.705 2.938", "H 2.896 0.231 -1.777", "H 1.367 0.556 -1.734", "H 0.221 0.316 2.862", "H -1.256 0.827 0.940"], "intermediate 2": ["Si 4.366 -0.931 1.511", "O 2.917 -0.888 0.759", "Si 1.782 0.175 0.029", "Si 1.989 -0.791 -2.096", "O 0.463 -0.358 0.953", "Si 0.514 -1.534 2.141", "H 2.372 1.459 0.463", "O -3.463 3.297 -0.547", "O -1.643 0.223 -1.931", "P -2.671 -0.062 -0.888", "O -3.965 0.807 -0.952", "O -2.098 0.177 0.563", "O -3.262 -1.511 -0.964", "O -1.457 -3.388 -0.946", "O -0.997 3.245 0.736", "O 0.422 1.543 -0.886", "H 4.352 -2.009 2.532", "H 5.453 -1.212 0.537", "H 4.655 0.365 2.180", "H 1.323 -0.077 -3.216", "H 3.431 -0.938 -2.438", "H 1.411 -2.165 -2.026", "H 1.423 -1.151 3.244", "H 0.897 -2.850 1.585", "H -0.871 -1.612 2.659", "H -3.347 3.788 -1.376", "H -2.582 3.330 -0.100", "H -0.333 1.106 -1.365", "H -3.794 1.811 -0.819", "H -1.111 0.033 0.663", "H -2.562 -2.247 -0.959", "H -0.598 -3.057 -1.258", "H -0.606 4.116 0.914", "H -1.119 2.841 1.611", "H -0.008 2.182 -0.266", "H -1.285 -3.717 -0.049"], "saddle 4": ["Si 1.986 -1.988 1.184", "O 1.385 -0.650 0.415", "Si 0.989 0.923 0.805", "Si 1.820 2.007 2.692", "O 1.857 1.711 -0.409", "Si 2.718 1.317 -1.749", "H -0.071 0.278 2.111", "O -0.177 -1.826 -1.776", "O -3.749 -2.184 1.365", "P -2.375 -1.568 0.873", "O -1.913 -2.696 -0.103", "O -1.433 -1.479 2.096", "O -2.533 -0.233 0.193", "O -0.785 2.271 -2.220", "O -2.138 -0.027 -2.543", "O -0.544 1.366 0.105", "H 1.343 -3.182 0.594", "H 3.451 -2.049 0.969", "H 1.706 -1.915 2.636", "H 2.241 0.960 3.662", "H 2.965 2.937 2.480", "H 0.702 2.772 3.308", "H 3.032 2.568 -2.480", "H 3.989 0.645 -1.376", "H 1.953 0.412 -2.644", "H 0.429 -1.312 -1.210", "H -0.749 -1.159 -2.220", "H -4.182 -1.693 2.086", "H -1.193 -2.400 -0.780", "H -0.728 -0.569 2.109", "H -1.358 1.527 -2.537", "H -1.343 3.064 -2.244", "H -2.480 -0.124 -1.624", "H -2.864 -0.278 -3.134", "H -0.585 1.810 -0.848", "H -1.367 0.764 0.216"]}, "run_times": ["search by a learned potential (OrbMol-v2) plus a model of solvation (36 atoms): 743 s on 32 vCPUs (AMD EPYC).", "convergence of saddles, with the descents to their ends, by B3LYP-D4 in C-PCM water, in PySCF, 8 runs (36 atoms): 269 to 1,888 s each on 16 vCPUs (AMD EPYC).", "relaxation of the lowest candidates by B3LYP-D4 in C-PCM water, in PySCF, 5 runs (36 atoms): 198 to 1,232 s each on 16 vCPUs (AMD EPYC, Intel Xeon).", "vibrations by B3LYP-D4 in C-PCM water, in PySCF, 18 runs (36 atoms): 707 to 1,714 s each on 32 vCPUs (AMD EPYC, Intel Xeon).", "def2-TZVPD single points in PySCF, in four functionals in SMD water, and in ωB97M-V also in C-PCM and a vacuum, 10 runs (36 atoms): 1,033 to 1,969 s each on 8 vCPUs (AMD EPYC, Intel Xeon).", "search by a learned potential (OrbMol-v2) plus a model of solvation, 3 runs (16 to 20 atoms): 148 to 636 s each on 16 vCPUs (AMD EPYC, Intel Xeon).", "relaxation of the lowest candidates by B3LYP-D4 in C-PCM water, in PySCF, 3 runs (2 to 16 atoms): 12 to 212 s each on 4 vCPUs (AMD EPYC).", "vibrations by B3LYP-D4 in C-PCM water, in PySCF, 3 runs (16 to 20 atoms): 169 to 343 s each on 16 vCPUs (AMD EPYC).", "relaxation of the lowest candidates by B3LYP-D4 in C-PCM water, in PySCF, 2 runs (17 to 20 atoms): 182 to 199 s each on 8 vCPUs (AMD EPYC).", "search by a learned potential (OrbMol-v2) plus a model of solvation, 2 runs (2 to 3 atoms): 10 to 13 s each on 4 vCPUs (AMD EPYC).", "vibrations by B3LYP-D4 in C-PCM water, in PySCF, 2 runs (2 to 3 atoms): 4 to 7 s each on 4 vCPUs (AMD EPYC).", "def2-TZVPD single points in PySCF, in four functionals in SMD water, and in ωB97M-V also in C-PCM and a vacuum, 5 runs (2 to 20 atoms): 5 to 464 s each on 4 vCPUs (AMD EPYC, Intel Xeon)."]}